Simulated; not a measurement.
{"formula": "Rb2CeBr6", "space_group": "P2_1/c", "property": "relaxed structure and formation energy", "method": {"name": "r²SCAN+rVV10", "program": "dft", "known_error": "On compounds with a large volume per atom in our tests, it missed measured formation enthalpies by 0.06 eV per atom and volumes by 1.7% on average. Its competing phases and elements may have used any of our builds. Put on one zero, their energies agreed within 0.13 meV per atom in nine of ten, but about one magnetic run in fifty ended in another state."}, "notes": ["The hull is built from a list of measured and predicted phases of these elements, in the same method. Most of those were relaxed by a learned potential and then loosely by DFT, which in a few left the potential's cell as it was.", "A label such as Br1 counts that element's sites, in the structure's order.", "The formation energy is relative to bcc Rb, fcc Ce and solid Br₂.", "r²SCAN leaves the 4f electron of trivalent Ce at the Fermi level, which can make an insulator a metal. A partly filled 4f shell has several states in r²SCAN, and a calculation can end in one that is up to 0.1 eV per atom above the lowest.", "The gap of a halide in r²SCAN+rVV10 is typically 25 to 35% too narrow, by our tests."], "caution": "Some of these results are doubtful; see the notes after them.", "values": {"formation_energy_eV_per_atom": -1.927, "energy_above_hull_meV_per_atom": 0, "cohesive_energy_eV_per_atom": 3.58, "band_gap_eV": 1.54, "gap_is_direct": true, "least_direct_gap_eV": 1.54, "density_g_per_cm3": 4.09, "volume_Å3_per_atom": 35.62, "magnetic_order": "none", "dimensions_of_bonding": 3, "is_polar": false, "nearest_neighbours_Å": {"Ce–Br": 2.78, "Rb–Br": 3.46}, "neighbours": {"Rb": "10 Br at 3.46 to 4.24 Å [2 more Br at 4.55 to 4.63 Å]", "Ce": "6 Br at 2.78 Å [CeBr₆ octahedron]", "Br1": "1 Ce at 2.78 Å and 4 Rb (2 at 3.51 to 3.54 and 2 at 4.13 to 4.24 Å)", "Br2": "1 Ce at 2.78 Å and 3 Rb (1 at 3.49, 1 at 3.70 and 1 at 3.76 Å)", "Br3": "1 Ce at 2.78 Å and 3 Rb (1 at 3.46, 1 at 3.68 and 1 at 3.72 Å)"}, "lowest_mixture_of_other_formulas": [{"formula": "Rb2CeBr5", "space_group": "Pnma", "share_of_atoms": 0.711, "formation_energy_eV_per_atom": -2.143, "structure_is_from": "the Materials Project"}, {"formula": "RbBr3", "space_group": "Pnma", "share_of_atoms": 0.178, "formation_energy_eV_per_atom": -1.063, "structure_is_by_analogy": true}, {"formula": "CeBr4", "space_group": "I4_1/a", "share_of_atoms": 0.111, "formation_energy_eV_per_atom": -1.754, "structure_is_by_analogy": true}], "energy_above_that_mixture_meV_per_atom": -19}, "structure": {"cell": {"a": 7.612, "b": 7.716, "c": 13.246, "beta": 124.51}, "sites": [["Rb", "4e", 0.2645, 0.0449, 0.7515], ["Ce", "2a", 0, 0, 0], ["Br", "4e", 0.198, 0.0008, 0.2518], ["Br", "4e", 0.2353, 0.7088, 0.0242], ["Br", "4e", 0.3204, 0.2122, 0.0289]], "relaxed_in": "r²SCAN+rVV10", "before_relaxation": {"source": "a calculated one from the Alexandria database", "space_group": "P2_1/c", "cell": {"a": 7.906, "b": 8.773, "c": 13.104, "beta": 124.27}, "sites": [["Rb", "4e", 0.2764, 0.0855, 0.7476], ["Ce", "2a", 0, 0, 0], ["Br", "4e", 0.1582, 0.0224, 0.2509], ["Br", "4e", 0.2144, 0.7256, 0.0441], ["Br", "4e", 0.3365, 0.1684, 0.0432]]}}, "notes_on_the_results": {"notes": ["DFT reaches this structure both by itself and after a learned potential has taken the relaxation's first steps. No distortion of lower symmetry was looked for, except any that an order of spins or orbitals brings, so the crystal may be unstable against one.", "Another structure of this formula, one built by analogy with a form of Rb₂UBr₆, in space group P4/mnc, lies 2 meV per atom above the crystal, which counts as a tie, and its volume is about 2% smaller.", "No moments survive from a start with parallel spins.", "The band gap is direct, at a point near k = (0.31, 0.29, −0.3). The conduction bands are as low at Γ, to within 0.01 eV. Here k is in the reciprocal axes of the conventional cell.", "Its Ce comes out tetravalent, with no moment, which is doubtful in a compound without N, O, F or Cl: in our tests Ce was trivalent in all 30 such compounds that had a gap and a measured structure, though most of their formulas ask for that. So the real crystal, if it exists, may have moments on Ce, and then a narrower gap or none, whatever the method's usual error."]}, "run_times": {"relaxation_and_ground_state": ["The learned potential PET-MAD, first guess at the structure, which DFT may not use (18 atoms): 15 s on 4 vCPUs (Intel Xeon).", "r²SCAN+rVV10 single point, 2 runs (18 atoms, spin-polarised): 10 s (12 k-points) and 16 s (18 k-points) on 16 vCPUs (Intel Xeon).", "r²SCAN+rVV10 relaxation, 4 runs (18 atoms): from 5 s (12 k-points, 2 steps) to 28 s (18 k-points, 8 steps) on 16 vCPUs (Intel Xeon), summing to 58 s.", "r²SCAN+rVV10 single point with band energies, 3 runs (18 atoms, 18 k-points): from 12 s (bands at 30 k-points) to 17 s (bands at 27 k-points) on 16 vCPUs (Intel Xeon), summing to 43 s.", "Together these used 35 vCPU-minutes."]}}